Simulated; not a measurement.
{"material": "amorphous Si₆₃Ca₃₇ oxynitride with 40% N", "family": "silicate glasses and oxynitrides", "design": {"base": "Si", "second": "Ca", "second_percent": 37, "third": null, "third_percent": 0, "fourth": null, "fourth_percent": 0, "nitrogen": 40}, "nominal_atomic_percent": {"Ca": 15.69, "N": 23.04, "O": 34.56, "Si": 26.71}, "method": "One cell of this glass, which learned potentials quenched from the melt and DFT then relaxed. One cell's values scatter about the glass's. Springs kept the hot anions from pairing. So fast a quench leaves more disorder than a real glass has, and the composition may really crystallise or unmix. VASP then calculated the cells in r²SCAN+rVV10 at one k-point, without spin. A cell counts as relaxed if no force is over 0.15 eV/Å. A learned potential proposes how the ions follow a strain or a field, and directions in which it slides are pinned. That can leave one cell's modulus a fifth too high. The moduli are Voigt's averages, an upper bound. Neighbours are counted within 1.32 times the cation's usual distance to its three nearest anions, and their means are over the cations. The mean bond length averages each kind of bond's median. The formation energy is from the elements' crystals and molecules, whose runs had their own cutoff and k-meshes, with no correction. The electrons' responses are plain r²SCAN's. The spectrum is of independent electrons on a finer mesh, with the empty bands raised by HSE06's shift. Tauc's line is fitted where α is 30,000 to 200,000 per cm, and no gap is given where it ends well below the cells' lowest transitions. The index is at 633 nm, from ε∞ in a finite field, with that spectrum's dispersion.", "check_against_measurements": {"summary": "Against measurements on dense films and bulk glasses of oxides and oxynitrides, this method's mean error, and its root-mean-square error in a change, were: density 1% low and 5% (45 cases); Young's modulus 18% low and 21% (29 cases); index 1% high and 3% (34 cases); dielectric constant κ 3% low and 37% (76 cases); Tauc gap 13% low and 23% (31 cases, and 1 with no value). Over amorphous materials of all sorts, they were 1% high and 2% for 50 bond lengths, and 1% high and 13% for 53 coordination numbers. No formation energy or thermal conductivity was compared.", "properties": {"density": {"bar": "met", "least_change_taken_as_resolved": "12%"}, "Young's modulus": {"bar": "missed, with an error in a change of 21% (23% among films), against a bar of 11% and 64% for predicting no change", "least_change_taken_as_resolved": "26%"}, "refractive index": {"bar": "missed, with an error in a change of 4.1% among films, against a bar of 3.5% and 19% for predicting no change", "least_change_taken_as_resolved": "7%"}, "dielectric constant κ": {"bar": "missed, with an error in a change of 37% (45% among films), against a bar of 15% and 90% for predicting no change", "least_change_taken_as_resolved": "57%"}, "Tauc gap": {"bar": "missed, with an error in a change of 23%, against a bar of 9% and 39% for predicting no change", "least_change_taken_as_resolved": "26%"}, "mean bond length": {"bar": "missed, with an error in a change of 2.7% among films, against a bar of 2% and 22% for predicting no change", "least_change_taken_as_resolved": "4%"}, "mean coordination number": {"bar": "missed, with an error in a change of 13% (15% among films), against a bar of 10% and 69% for predicting no change", "least_change_taken_as_resolved": "17%"}}}, "atoms_in_the_cell": {"Ca": 15, "N": 22, "O": 34, "Si": 26}, "density_g_per_cm3": 2.802, "youngs_modulus_gpa": 99.912, "mean_coordination": 4.659, "mean_bond_length_angstrom": 2.022, "formation_energy_ev_per_atom": -2.405, "bulk_modulus_gpa": 72.61, "shear_modulus_gpa": 39.315, "failures": [], "structure_from_the_learned_potential": {"cubic_cell_side_angstrom": 10.929, "positions_angstrom": {"Ca": [[9.504, 3.064, 1.176], [4.639, 8.839, 8.9], [7.045, 6.221, 7.415], [7.81, 1.853, 6.211], [9.852, 9.283, 4.928], [2.29, 3.802, 6.285], [3.963, 8.718, 4.281], [9.279, 4.85, 4.596], [1.119, 5.656, 9.718], [4.882, 1.984, 7.819], [1.048, 8.892, 0.614], [4.718, 5.337, 3.383], [2.016, 2.856, 1.859], [6.477, 10.76, 3.55], [0.583, 5.718, 2.682]], "N": [[8.845, 7.223, 0.735], [4.014, 7.202, 1.742], [8.095, 7.655, 8.939], [1.552, 9.783, 8.102], [7.737, 8.049, 5.774], [3.395, 9.472, 0.176], [10.249, 9.129, 2.494], [0.288, 3.737, 8.302], [1.508, 9.986, 5.171], [7.847, 10.393, 10.027], [3.777, 0.363, 9.098], [0.161, 8.184, 6.78], [7.624, 3.26, 10.744], [7.967, 10.009, 1.764], [6.621, 5.291, 1.529], [9.538, 1.825, 9.546], [9.95, 1.117, 2.737], [5.634, 0.479, 0.43], [4.389, 6.586, 8.09], [8.044, 7.262, 3.106], [10.855, 7.901, 9.684], [9.641, 10.076, 8.393]], "O": [[1.209, 1.285, 9.225], [5.593, 1.991, 5.514], [7.986, 10.672, 5.428], [3.452, 0.744, 4.431], [6.999, 1.84, 8.32], [5.941, 8.792, 0.221], [8.391, 3.887, 8.07], [7.283, 5.504, 5.151], [0.311, 6.185, 4.882], [9.895, 5.701, 6.994], [10.275, 10.761, 0.295], [2.741, 4.901, 2.049], [2.491, 1.138, 6.854], [6.783, 9.679, 7.712], [3.003, 8.141, 6.425], [5.79, 4.935, 9.731], [9.678, 5.535, 9.647], [5.302, 1.767, 2.895], [3.747, 3.935, 8.231], [3.414, 1.327, 0.903], [5.07, 3.292, 0.744], [9.29, 5.035, 2.281], [1.663, 6.046, 7.277], [3.481, 5.643, 5.532], [4.925, 9.617, 2.509], [3.561, 3.314, 4.238], [9.451, 2.671, 4.971], [3.311, 5.534, 10.403], [0.584, 3.206, 0.031], [1.443, 6.687, 0.816], [5.529, 9.831, 5.425], [0.247, 3.467, 3.127], [0.973, 1.703, 4.808], [5.531, 7.203, 4.288]], "Si": [[2.256, 0.4, 8.374], [0.004, 8.951, 8.386], [9.826, 4.638, 8.254], [6.844, 10.175, 0.425], [4.531, 8.702, 1.236], [9.314, 7.159, 10.003], [3.949, 0.095, 10.768], [4.308, 5.197, 9.098], [10.562, 2.162, 3.909], [4.993, 1.786, 1.278], [8.007, 2.671, 9.256], [2.067, 0.604, 5.286], [8.765, 8.391, 2.02], [0.22, 2.55, 9.504], [3.284, 6.543, 6.812], [6.965, 9.509, 6.055], [2.983, 6.14, 1.023], [1.641, 9.071, 6.528], [6.361, 4.262, 0.252], [8.051, 9.299, 8.714], [7.098, 7.048, 4.564], [4.485, 2.036, 4.352], [9.681, 10.643, 1.902], [8.067, 6.036, 1.822], [9.404, 0.144, 9.826], [0.284, 6.529, 6.438]]}}, "structure_relaxed_by_dft": {"cubic_cell_side_angstrom": 10.897, "positions_angstrom": {"Ca": [[9.495, 3.048, 1.175], [4.647, 8.819, 8.889], [7.044, 6.201, 7.394], [7.802, 1.842, 6.219], [9.81, 9.256, 4.913], [2.257, 3.776, 6.252], [3.95, 8.722, 4.252], [9.237, 4.827, 4.568], [1.132, 5.605, 9.691], [4.862, 1.985, 7.791], [1.05, 8.857, 0.604], [4.677, 5.331, 3.4], [2.03, 2.857, 1.901], [6.478, 10.75, 3.557], [0.531, 5.714, 2.636]], "N": [[8.829, 7.201, 0.739], [3.982, 7.204, 1.775], [8.077, 7.633, 8.92], [1.56, 9.745, 8.06], [7.71, 8.023, 5.773], [3.385, 9.446, 0.179], [10.235, 9.095, 2.488], [0.292, 3.715, 8.259], [1.503, 9.953, 5.123], [7.835, 10.363, 10.011], [3.766, 0.369, 9.069], [0.153, 8.157, 6.74], [7.588, 3.238, 10.751], [7.952, 9.983, 1.769], [6.56, 5.304, 1.526], [9.511, 1.829, 9.534], [9.937, 1.116, 2.728], [5.613, 0.486, 0.415], [4.373, 6.573, 8.068], [8.016, 7.239, 3.105], [10.837, 7.862, 9.641], [9.619, 10.052, 8.362]], "O": [[1.19, 1.255, 9.199], [5.591, 1.997, 5.495], [7.973, 10.641, 5.423], [3.467, 0.727, 4.398], [6.967, 1.825, 8.316], [5.923, 8.766, 0.213], [8.353, 3.872, 8.06], [7.251, 5.481, 5.139], [0.306, 6.153, 4.848], [9.854, 5.681, 6.969], [10.261, 10.72, 0.293], [2.714, 4.902, 2.062], [2.49, 1.13, 6.82], [6.753, 9.652, 7.703], [2.987, 8.097, 6.367], [5.793, 4.919, 9.686], [9.657, 5.507, 9.626], [5.322, 1.779, 2.879], [3.711, 3.927, 8.224], [3.392, 1.324, 0.914], [5.022, 3.297, 0.725], [9.224, 4.998, 2.263], [1.652, 6.019, 7.249], [3.478, 5.584, 5.525], [4.948, 9.606, 2.499], [3.534, 3.291, 4.191], [9.433, 2.654, 4.978], [3.324, 5.53, 10.389], [0.608, 3.214, 0.028], [1.432, 6.667, 0.797], [5.508, 9.813, 5.413], [0.224, 3.476, 3.12], [1.001, 1.723, 4.78], [5.501, 7.194, 4.293]], "Si": [[2.252, 0.392, 8.343], [0.01, 8.92, 8.349], [9.796, 4.615, 8.228], [6.823, 10.149, 0.432], [4.522, 8.684, 1.238], [9.296, 7.134, 9.976], [3.926, 0.103, 10.737], [4.303, 5.188, 9.074], [10.539, 2.157, 3.904], [4.98, 1.791, 1.265], [7.971, 2.658, 9.255], [2.076, 0.598, 5.251], [8.747, 8.362, 2.021], [0.231, 2.542, 9.475], [3.275, 6.512, 6.788], [6.942, 9.485, 6.05], [2.975, 6.134, 1.034], [1.636, 9.039, 6.485], [6.326, 4.259, 0.257], [8.033, 9.276, 8.696], [7.068, 7.028, 4.56], [4.485, 2.033, 4.327], [9.666, 10.609, 1.902], [8.021, 6.023, 1.808], [9.386, 0.146, 9.796], [0.276, 6.505, 6.406]]}}, "run_times": ["melt and quench on the learned potential PET-MAD-S 1.6 (with VASP's single points, to correct its pressure), 6 runs (97 to 104 atoms): 3,815 to 12,398 s each on 4 vCPUs (AMD EPYC, Intel Xeon).", "r²SCAN+rVV10 relaxation in VASP, 6 runs (97 to 104 atoms): 330 to 1,163 s each on 16 vCPUs (AMD EPYC, Intel Xeon).", "r²SCAN response to a field in VASP, 4 runs (97 to 104 atoms): 1,301 to 1,856 s each on 16 vCPUs (AMD EPYC).", "r²SCAN+rVV10 force constants in VASP, 4 runs (97 to 104 atoms): 461 to 786 s each on 16 vCPUs (AMD EPYC, Intel Xeon).", "r²SCAN+rVV10 elastic constants in VASP, 6 runs (97 to 104 atoms): 627 to 1,909 s each on 16 vCPUs (AMD EPYC, Intel Xeon).", "HSE06 levels in VASP, 4 runs (97 to 104 atoms): 148 to 250 s each on 16 vCPUs (AMD EPYC, Intel Xeon).", "r²SCAN optical spectrum in VASP, 4 runs (97 to 104 atoms): 697 to 888 s each on 16 vCPUs (AMD EPYC, Intel Xeon)."]}